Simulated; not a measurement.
{"formula": "Ca2LaZn2", "space_group": "Cmcm", "property": "orbital make-up of the electronic states", "method": {"name": "r²SCAN, with Löwdin's projections of the states", "program": "our DFT code", "known_error": "In our tests on 61 crystals, our DFT code and VASP agreed within 0.05 eV on a centre and 1 point on a share nine times in ten, but another choice of orbitals often changes a share by 10 to 60% of itself, and typically moves a centre by 0.1 eV, or by 0.3 for an early metal's d and 0.7 for a metal's p."}, "notes": ["Our DFT code projects the states on free atoms' orbitals, made orthogonal by Löwdin's method, and our own script averages over energy, so counts and shares are approximate.", "A shell's centre is the mean energy of the middle 80% of its filled states, over all its element's atoms, and its marks are the means around their 10% and 90% points. Its count includes its share of the bonds, so a formally empty shell has one too.", "In our tests against measurement (in arXiv:1505.05245 and arXiv:2007.11150), r²SCAN put the d states of Zn and Cd 1.6 to 3.2 eV too high.", "Energies are from the Fermi level, and states are counted down to −12 eV, or −17 for La 5d and Zn 3d. A shell may have gaps between its marks, so its centre is a mean and needn't be a level. Weight in a distant band can pull a mark far out, and the centre too.", "Densities of states are of both spins, and are converged to about 5%, except beside narrow peaks and in dips. Those at the Fermi level are averaged over about 0.1 eV, so beside a steep edge they take in its tail.", "The rest of the states lies in shells that aren't named, such as most elements' outer s, or in no orbital, as between the atoms. Most metals' empty p shells aren't projected on, so their neighbours' counts and shares take in part of that weight.", "The empty d shell of Ca is projected on for the shares, and not for the counts.", "The d shells of Ca and La are wide enough to take in part of the neighbours' states, so their weight in the filled states and at the Fermi level can be too high.", "The f shell of La is empty in the free atom, so its count is mixed in from other states, and its weight in the filled states and at the Fermi level depends much on the projection."], "structure": {"cell": {"a": 3.694, "b": 29.202, "c": 5.292}, "sites": [["Ca", "4c", 0, 0.0419, 0.25], ["Ca", "4c", 0, 0.2184, 0.25], ["La", "4c", 0, 0.8651, 0.25], ["Zn", "4c", 0, 0.4501, 0.25], ["Zn", "4c", 0, 0.6277, 0.25]], "relaxed_in": "r²SCAN", "starting_structure": "a calculated one from the Alexandria database"}, "values": {"filled_shells": {"La 5d": {"electrons_per_atom": 3.0, "centre_eV": -1.39, "lower_mark_eV": -4.1, "upper_mark_eV": -0.3}, "La 4f": {"electrons_per_atom": 0.2, "centre_eV": -0.8, "lower_mark_eV": -3.6, "upper_mark_eV": -0.1}, "Zn 3d": {"electrons_per_atom": 10.0, "centre_eV": -7.2, "lower_mark_eV": -7.3, "upper_mark_eV": -7.1}}, "states_at_the_fermi_level_per_eV_per_atom": 0.61, "mean_states_per_eV_per_atom_in_ranges_from_the_fermi_level": {"−1.5 to 0 eV": 0.74, "−0.3 to 0 eV": 0.71, "0 to 0.3 eV": 0.87, "0 to 1.5 eV": 0.84}, "shares_at_the_fermi_level_percent": {"Ca 3d": 38, "La 5d": 27, "La 4f": 4, "the rest": 31}, "states_at_the_fermi_level_per_eV_per_atom_of_its_element": {"Ca 3d": 0.58, "La 5d": 0.82, "La 4f": 0.13, "Zn 3d": 0.007}}, "ground_state": {"method": "r²SCAN", "program": "our DFT code", "energy_above_hull_meV_per_atom": 68, "magnetic_order": "none"}, "notes_on_the_results": {"notes": ["Within 1.5 eV of the Fermi level the density of states, per eV and atom and averaged over about 0.1 eV, is highest (1.45) at the upper end of that range. Within 1.5 eV of the Fermi level it is lowest (0.34) at the lower end of that range."]}, "run_times": {"this_property": ["Our DFT code, r²SCAN single point with density of states, 2 runs (10 atoms, 700 k-points, 4,212-point k-mesh for the density of states): 73 s each on 16 vCPUs (AMD EPYC).", "Of these, the runs added for the analysis of the shells (methods run: r²SCAN) used 19 vCPU-minutes.", "Of these, the runs added for the analysis of the Fermi level (methods run: r²SCAN) used 19 vCPU-minutes.", "A calculation may also rest on runs that weren't added for it."]}}